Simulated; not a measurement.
{"formula": "Rb4Ce3PrS8", "space_group": "R-3m", "property": "electric field gradients and quadrupole couplings", "method": {"name": "r²SCAN+rVV10", "program": "our DFT code", "known_error": "In our tests on 74 crystals, none a known magnet or with a U, 83 quadrupole couplings lay typically 10% from the measured ones, but small ones can be far off, and in four salts with nearly degenerate d orbitals Fe's Mössbauer splittings were mostly 1.6 to 3 times too large."}, "notes": ["The gradients are for atoms at rest. Vzz is the tensor's principal value of largest size. A coupling is the size of eQVzz/h, for the isotope's tabulated quadrupole moment Q (Stone, IAEA, INDC(NDS)-0833, 2021). A site's number counts its element's sites in the structure's order.", "Spin–orbit coupling is left out, which can move the gradients at and beside Ce. In our tests it moved some heavy elements' by next to nothing, and Bi's in Bi₂Se₃ by over half.", "The gradients are those of the magnetic state, whose order, uneven filling of the orbitals or slight distortion can give a site a gradient or an asymmetry that the structure's symmetry forbids. Where it makes a site's atoms differ, the largest is given. An NQR line leaves out the hyperfine field of that order, which would split it.", "Any hyperfine field from the 4f moments of Pr is left out.", "The remaining notes are on the crystal's structure and ground state.", "Pr is calculated as trivalent, with its 4f electrons held in the core, so their moment and levels are left out. Its PAW file is pslibrary's, regenerated with an added f projector that was set by agreement with VASP.", "r²SCAN leaves the 4f electron of trivalent Ce at the Fermi level, which can make an insulator a metal. A partly filled 4f shell has several states in r²SCAN, and a calculation can end in one that is up to 0.1 eV per atom above the lowest.", "Beside the open 4f shell of trivalent Ce, Eu or Yb, the gap in r²SCAN+rVV10 usually opens at the 4f levels, and was 4 to 8 times too narrow in our tests on five oxides.", "r²SCAN+rVV10 can choose the wrong magnetic order, or give one to a crystal that really has none."], "caution": "Some of these results are doubtful; see the notes after them.", "values": {"sites": {"Rb1": {"Vzz_1e21_V_per_m2": -5.01, "asymmetry": 0.0, "Vzz_axis": "along c", "isotope": "87Rb", "quadrupole_coupling_size_MHz": 16.2, "highest_NQR_line_MHz": 8.08}, "Rb2": {"Vzz_1e21_V_per_m2": -5.04, "asymmetry": 0.05, "Vzz_axis": "along c", "isotope": "87Rb", "quadrupole_coupling_size_MHz": 16.3, "highest_NQR_line_MHz": 8.14}, "Ce": {"Vzz_1e21_V_per_m2": null}, "Pr": {"Vzz_1e21_V_per_m2": null}, "S1": {"Vzz_1e21_V_per_m2": 0.31, "asymmetry": 0.01, "isotope": "33S", "quadrupole_coupling_size_MHz": 0.513, "highest_NQR_line_MHz": 0.257}, "S2": {"Vzz_1e21_V_per_m2": -0.29, "asymmetry": 0.98, "isotope": "33S", "quadrupole_coupling_size_MHz": 0.486, "highest_NQR_line_MHz": 0.279}}}, "structure": {"cell": {"a": 8.482, "c": 22.825}, "sites": [["Rb", "3a", 0, 0, 0], ["Rb", "9e", 0.5, 0, 0], ["Ce", "9d", 0.5, 0, 0.5], ["Pr", "3b", 0, 0, 0.5], ["S", "6c", 0, 0, 0.2329], ["S", "18h", 0.1666, 0.8334, 0.0999]], "relaxed_in": "r²SCAN+rVV10", "starting_structure": "a calculated one from the Alexandria database"}, "ground_state": {"method": "r²SCAN+rVV10", "program": "our DFT code", "energy_above_hull_meV_per_atom": 0, "magnetic_order_without_the_4f_moments_of_Pr": "ferrimagnetic", "kind_of_order_is_decided_in_this_method": false}, "notes_on_the_results": {"notes": ["In 10²¹ V/m², Vzz comes out as +4.93 (asymmetry 0.12) at Ce. That isn't given as a value, since the f shell may be partly filled, and this calculation can't be relied on for which of its orbitals are filled.", "In 10²¹ V/m², Vzz comes out as +5.4 (asymmetry 0.00) at Pr. That isn't given as a value, since the 4f electrons are frozen as a round shell, which leaves out their own gradient.", "Where the asymmetry is near 1, Vzz's sign and axis say little.", "The remaining notes are on the crystal's structure and ground state.", "The magnetic order is undecided, since the lowest states are too close to rank with confidence.", "The magnetic order is in doubt, since the runs that ranked the orders may have filled the orbitals differently."]}, "run_times": {"this_property": ["Our DFT code, r²SCAN+rVV10 single point with electric field gradients (16 atoms, 108 k-points, spin-polarised): 91 s on 16 vCPUs (AMD EPYC)."]}}